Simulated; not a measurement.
{"formula": "CeP", "space_group": "Cmmm", "property": "relaxed structure and formation energy", "method": {"name": "r²SCAN", "program": "dft", "known_error": "On compounds other than oxides and halides in our tests, it missed measured formation enthalpies by 0.06 eV per atom and volumes by 1.6% on average. Its competing phases and elements may have used any of our builds. Put on one zero, their energies agreed within 0.13 meV per atom in nine of ten, but about one magnetic run in fifty ended in another state."}, "notes": ["A learned potential took the relaxation's first steps, and DFT finished it. No distortion of lower symmetry was looked for, except any that an order of spins or orbitals brings, so the crystal may be unstable against one.", "The hull is built from a list of measured and predicted phases of these elements, in the same method. Most of those were relaxed by a learned potential and then loosely by DFT, which in a few left the potential's cell as it was.", "The formation energy is relative to fcc Ce and black P (measured enthalpies usually start from red P or else from white P, which lies higher).", "r²SCAN leaves the 4f electron of trivalent Ce at the Fermi level, which can make an insulator a metal. A partly filled 4f shell has several states in r²SCAN, and a calculation can end in one that is up to 0.1 eV per atom above the lowest.", "r²SCAN can give a metal moments that are too large, or that the real one lacks, and can choose the wrong order.", "The moment on Ce is the spin alone, without the orbital moment, which opposes the spin and is usually larger."], "structure": {"cell": {"a": 4.802, "b": 5.279, "c": 3.614}, "sites": [["Ce", "2a", 0, 0, 0], ["P", "2c", 0.5, 0, 0.5]], "relaxed_in": "r²SCAN", "before_relaxation": {"source": "a calculated one from the Materials Project", "space_group": "Pm-3m", "cell": {"a": 3.503}, "sites": [["Ce", "1a", 0, 0, 0], ["P", "1b", 0.5, 0.5, 0.5]]}}, "values": {"formation_energy_eV_per_atom": -1.383, "energy_above_hull_meV_per_atom": 384, "cohesive_energy_eV_per_atom": 5.06, "band_gap_eV": 0.0, "states_at_fermi_level_per_eV_per_atom": null, "unenhanced_sommerfeld_coefficient_mJ_per_K2_per_mol_of_atoms": null, "density_g_per_cm3": 6.2, "volume_Å3_per_atom": 22.9, "magnetic_order": "antiferromagnetic", "kind_of_order_is_decided_in_this_method": true, "net_moment_μB_per_formula_unit": 0.0, "dimensions_of_bonding": 3, "is_polar": false, "nearest_neighbours_Å": {"Ce–P": 3.0}, "neighbours": {"Ce": "8 P (4 at 3.00 and 4 at 3.20 Å) and 6 Ce (4 at 3.57 and 2 at 3.61 Å) [CeP₈ cube]", "P": "8 Ce (4 at 3.00 and 4 at 3.20 Å)"}, "lowest_mixture_of_other_formulas": [{"formula": "Ce3P4", "space_group": "I-43d", "share_of_atoms": 0.5, "formation_energy_eV_per_atom": -1.459, "structure_is_by_analogy": true}, {"formula": "Ce4P3", "space_group": "I-43d", "share_of_atoms": 0.5, "formation_energy_eV_per_atom": -1.49, "structure_is_by_analogy": true}], "energy_above_that_mixture_meV_per_atom": 91}, "measured": ["Measured on CeP (Fm-3m): density 5.506 g/cm³ (X-ray).", "Measured on CeP (Fm-3m): density 5.56 g/cm³ (X-ray).", "Measured on CeP (Fm-3m): volume 25.63 Å³/atom (diffraction)."], "notes_on_the_results": {"notes": ["The crystal's relaxation began in space group Pm-3m with 2 atoms in the primitive cell, and didn't keep that symmetry.", "Through its 8 P, Ce shares faces with 6 Ce, edges with 12 Ce, and corners with 8 Ce.", "The crystal lies 384 meV per atom above another structure of this formula, a measured one (COD 9008613) in space group Fm-3m. That structure has a formation energy of −1.767 eV per atom and 25.9 Å³ per atom, and is listed with 2 atoms in its primitive cell. On its own mesh of k-points, that structure's gap is zero in r²SCAN (a full calculation may find another magnetic order, and a gap that differs by about 1 eV).", "The search for the ground state has two passes, and its times and messages cover both. That descent is used where it ends clearly lower. The competing phases had no such descent, so a magnetic one may have a lower state too, which would raise the crystal against it.", "The filling of the orbitals can lower the symmetry, and so split sites and k-points that would be equivalent. The space group, polarity and names of k-points here are those of the structure with any slight distortion averaged out.", "No value is given for the states at the Fermi level or the Sommerfeld coefficient, since the states vary too steeply with energy there for an average to describe them."]}, "run_times": {"relaxation_and_ground_state": ["r²SCAN single point, 22 runs (spin-polarised): from 5 s (2 atoms, 256 k-points) to 1.8 min (8 atoms, 480 k-points, light settings) on 4 vCPUs (Intel Xeon), summing to 15 min.", "r²SCAN relaxation, 8 runs (spin-polarised): from 27 s (2 atoms, 2,000 k-points, 5 steps) to 20 min (4 atoms, 2,352 k-points, 7 steps) on 4 vCPUs (Intel Xeon), summing to 33 min.", "r²SCAN relaxation, 2 runs (4 atoms, 2,420 k-points, spin-polarised, 4 steps): 31 to 73 s each on 16 vCPUs.", "r²SCAN single point (2 atoms, 13×13×13 k-mesh, light settings): 4 s on 4 vCPUs (Intel Xeon).", "r²SCAN search for the lowest filling of the orbitals, 16 runs (spin-polarised): from 15 s (2 atoms, 2,048 k-points, light settings) to 2.9 min (8 atoms, 448 k-points, light settings) on 4 vCPUs (Intel Xeon), summing to 15 min.", "r²SCAN relaxation, 8 runs (spin-polarised): from 40 s (4 atoms, 432 k-points, 5 steps) to 4.0 min (4 atoms, 2,352 k-points, 6 steps) on 4 vCPUs (Intel Xeon), summing to 11 min.", "r²SCAN single point, 5 runs (light settings): from 10 s (2 atoms, 1,920 k-points, spin-polarised) to 98 s (8 atoms, 500 k-points, spin-polarised) on 4 vCPUs (Intel Xeon), summing to 2.6 min.", "r²SCAN single point with band energies (4 atoms, 2,352 k-points, bands at 380 k-points, spin-polarised): 84 s on 4 vCPUs (Intel Xeon).", "r²SCAN search for the lowest filling of the orbitals with band energies (4 atoms, 2,352 k-points, bands at 380 k-points, spin-polarised): 51 s on 4 vCPUs (Intel Xeon).", "Together these used 5.7 vCPU-hours."]}}